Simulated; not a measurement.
{"formula": "ScIn3", "space_group": "Pm-3m", "property": "surface energy and work function", "of": {"face": "(1 1 1)", "termination": "ScIn3, with ScIn3 at 2.59 Å beneath it as cut"}, "method": {"name": "r²SCAN on a slab", "program": "dft", "known_error": "In our r²SCAN tests, work functions were 0.2 eV too low on average and up to 0.7 (37 faces of 16 crystals), and five elements' mean surface energies within 21% of measurement; compounds' are untested."}, "notes": ["The surface stress is rough: in our test on one face of a metal, it went from 0.8 to 1.9 N/m with the mesh and the thickness.", "The cut breaks 17.2 In–In (3.18 Å) and 17.2 Sc–In (3.18 Å) bonds per nm², for the two new faces together.", "The slab is bare and stoichiometric. A learned potential (PET-OMat) chose its cut and starting positions, from which r²SCAN relaxed it. A reconstruction may have been missed, and no other thickness was tried."], "values": {"surface_energy_J_per_m2": 0.58, "work_function_eV": 4.09, "tensile_surface_stress_averaged_over_directions_N_per_m": 2.5, "outer_atoms_move_out_from_slab_middle_A": {"Sc": -0.16, "In": 0.24}}, "structure": {"cell": {"a": 4.491}, "sites": [["Sc", "1a", 0, 0, 0], ["In", "3c", 0, 0.5, 0.5]], "relaxed_in": "r²SCAN", "starting_structure": "a measured one from the Crystallography Open Database", "slab": {"atoms": 24, "thickness_A": 15.6, "surface_cell": {"a": 6.35, "b": 6.35, "gamma": 60.0}}}, "ground_state": {"method": "r²SCAN", "program": "dft", "energy_above_hull_meV_per_atom": 0, "magnetic_order": "none"}, "run_times": {"this_property": ["The learned potential PET-OMat, first guess at the structure, which DFT may not use (4 atoms): 9 s on 4 vCPUs (AMD EPYC).", "The learned potential PET-OMat, screening and relaxations of candidate slabs, 3 runs (at most 112 atoms): from 19 s (1 face) to 56 s (9 faces) on 16 vCPUs (Intel Xeon), summing to 1.7 min.", "r²SCAN relaxation in a fixed cell, 5 runs (cell with vacuum): from 15 s (12 atoms, 81 k-points, 4 steps) to 63 s (40 atoms, 30 k-points, 5 steps) on 16 vCPUs (AMD EPYC), summing to 3.2 min.", "r²SCAN single point, 4 runs (cell with vacuum): from 15 s (24 atoms, 81 k-points) to 47 s (40 atoms, 63 k-points) on 16 vCPUs (AMD EPYC), summing to 2.2 min.", "r²SCAN single point, 5 runs: from 17 s (4 atoms, 2,535 k-points) to 69 s (8 atoms, 1,323 k-points) on 4 vCPUs (AMD EPYC), summing to 3.3 min.", "Together these used 2.1 vCPU-hours.", "These runs were for 5 cuts of its faces together."]}}